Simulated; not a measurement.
{"formula": "MgHfZr6", "space_group": "P4/mmm", "property": "plasma frequency and Fermi velocity", "method": {"name": "r²SCAN", "program": "The DFT code and BoltzTraP2 26.3.1", "known_error": "In our tests on 28 metals, its plasma frequencies missed the measured ones by 13% in the median and were mostly too high, most of all in the magnets Fe and FeSn, at 1.7 and 2.6 times the measured."}, "notes": ["BoltzTraP2 interpolated the bands from 720 irreducible k-points. The sums over the Fermi surface are at 300 K, without spin–orbit coupling. The plasma frequency is Drude's, unscreened. All electrons are taken to have one mean free path λ, which isn't calculated. Correlations that make electrons heavier are left out."], "structure": {"cell": {"a": 4.508, "c": 9.013}, "sites": [["Mg", "1a", 0, 0, 0], ["Hf", "1b", 0, 0, 0.5], ["Zr", "1c", 0.5, 0.5, 0], ["Zr", "1d", 0.5, 0.5, 0.5], ["Zr", "4i", 0, 0.5, 0.2518]], "relaxed_in": "r²SCAN", "starting_structure": "a calculated one from the Alexandria database"}, "values": {"plasma_frequency_eV": 3.31, "rms_fermi_velocity_1e5_m_per_s": 2.81, "resistivity_times_mean_free_path_1e-16_ohm_m2": 13.5, "lowest_plasma_frequency_eV": 2.62, "highest_plasma_frequency_eV": 3.61, "resistivity_times_mean_free_path_along_best_axis_1e-16_ohm_m2": 11.3, "resistivity_times_mean_free_path_along_worst_axis_1e-16_ohm_m2": 22.1}, "ground_state": {"method": "r²SCAN", "program": "dft", "energy_above_hull_meV_per_atom": 67, "magnetic_order": "none"}, "notes_on_the_results": {"notes": ["The plasma frequency is 3.61 eV in the ab plane and 2.62 along c, with a root mean square of 3.31. On their own k-mesh, these sums have 1.22 states per eV and atom at the Fermi level.", "The resistivity times λ is 11.3 × 10⁻¹⁶ Ω m² in the ab plane and 22.1 along c, with a harmonic mean of 13.5."]}, "run_times": {"this_property": ["r²SCAN single point with band energies, 2 runs (8 atoms, 216 k-points): 8 s (bands at 50 k-points) and 12 s (bands at 126 k-points) on 4 vCPUs (AMD EPYC).", "r²SCAN single point with band energies, 5 runs (8 atoms, 216 k-points): from 7 s (bands at 320 k-points) to 12 s (bands at 720 k-points) on 16 vCPUs, summing to 50 s.", "BoltzTraP2, band interpolation and Boltzmann transport, 4 runs (8 atoms, 10 bands): from 3 s (50 irreducible k-points) to 7 s (720 irreducible k-points) on 4 vCPUs (Intel Xeon), summing to 16 s.", "Together these used 16 vCPU-minutes."]}}